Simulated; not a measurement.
{"formula": "CoO", "space_group": "F-43m", "property": "relaxed structure and formation energy", "method": {"name": "r²SCAN+U (U = 2.3 eV on Co)", "program": "dft", "known_error": "On oxides and halides with a U in our tests, it missed measured formation enthalpies by 0.03 eV per atom and volumes by 1% on average. Its competing phases and elements may have used any of our builds. Put on one zero, their energies agreed within 0.13 meV per atom in nine of ten, but about one magnetic run in fifty ended in another state."}, "notes": ["A learned potential took the relaxation's first steps, and DFT finished it. No distortion of lower symmetry was looked for, except any that an order of spins or orbitals brings, so the crystal may be unstable against one.", "The hull is built from a list of measured and predicted phases of these elements, in the same method. Most of those were relaxed by a learned potential and then loosely by DFT, which in a few left the potential's cell as it was.", "The energies of the metals with a U, and of O₂, F₂ and Cl₂, each have a shift that is fitted to measured formation enthalpies.", "The formation energy is relative to Co's fitted energy and O₂'s fitted energy.", "Its gap is called direct or indirect in the zone of the magnetic cell, which is 4 times as large as the crystal's primitive cell and folds its bands.", "In our tests on oxides, the gap in r²SCAN with a U missed measured ones by 0.5 eV on average, and was about as often too wide as too narrow.", "r²SCAN+U can choose the wrong magnetic order, or give one to a crystal that really has none."], "caution": "Some of these results are doubtful; see the notes after them.", "values": {"formation_energy_eV_per_atom": -1.231, "energy_above_hull_meV_per_atom": 0, "band_gap_eV": 1.47, "gap_is_direct": false, "least_direct_gap_eV": 1.59, "density_g_per_cm3": 5.25, "volume_Å3_per_atom": 11.86, "magnetic_order": "antiferromagnetic", "kind_of_order_is_decided_in_this_method": true, "net_moment_μB_per_formula_unit": 0.0, "dimensions_of_bonding": 3, "is_polar": false, "nearest_neighbours_Å": {"Co–O": 1.97}, "neighbours": {"Co": "4 O at 1.97 Å [CoO₄ tetrahedron]", "O": "4 Co at 1.97 Å"}, "shortest_distances_of_other_pairs_Å": {"Co–Co": 3.22}, "lowest_mixture_of_other_formulas": [{"formula": "Co17O18", "space_group": "P-1", "share_of_atoms": 0.972, "formation_energy_eV_per_atom": -1.195, "structure_is_by_analogy": true}, {"formula": "Co", "share_of_atoms": 0.028}], "energy_above_that_mixture_meV_per_atom": -69}, "measured": ["Measured on CoO (Fm-3m): density 6.438 g/cm³ (298 K).", "Measured on CoO (phase not stated): density 6.45 g/cm³ (cubic).", "Measured on CoO (rocksalt, Fm-3m): density 6.5 g/cm³.", "Measured on CoO (Fm-3m): formation enthalpy -237.9 kJ/mol.", "Measured on CoO (cubic, Fm-3m): formation enthalpy -237.9 kJ/mol (298.15 K).", "Measured on CoO (Fm-3m): volume 9.65 Å³/atom (diffraction).", "Measured on CoO (Fm-3m): volume 9.68 Å³/atom (diffraction).", "Measured on CoO (Fm-3m): volume 9.71 Å³/atom (diffraction)."], "structure": {"cell": {"a": 4.56}, "sites": [["Co", "4a", 0, 0, 0], ["O", "4c", 0.25, 0.25, 0.25]], "relaxed_in": "r²SCAN+U (U = 2.3 eV on Co)", "before_relaxation": {"source": "a calculated one from the Materials Project", "space_group": "F-43m", "cell": {"a": 4.503}, "sites": [["Co", "4a", 0, 0, 0], ["O", "4c", 0.25, 0.25, 0.25]]}}, "notes_on_the_results": {"notes": ["Through its 4 O, Co shares corners with 12 Co (Co–O–Co 109°).", "Another structure of this formula, one from the Materials Project in space group P6_3mc, lies 3 meV per atom below the crystal, which counts as a tie, and has nearly the same volume.", "Another structure of this formula, a measured one (COD 1533087) in space group Fm-3m, lies 1 meV per atom above the crystal, which counts as a tie, and its volume is about 18% smaller.", "The relaxed crystal is itself among the listed phases, one from the Materials Project, and the Materials Project or the COD lists a sample in its space group.", "The lowest calculated mixture of competing phases rests on the fitted energy of Co, with which that metal's compounds are usually off by 0.1 eV for each of its atoms, and seldom by over 0.3. Alloys and other metal-rich compounds of Co are left out in r²SCAN+U, and one of them might lower the mixture.", "In its magnetic order, a distortion strains the crystal by up to 0.5%, which is averaged out in the structure that is given.", "Occupations of the d shells' natural orbitals, out of 1 for each spin, with U = 2.3 eV on Co: Co, majority 1.00 × 2, 0.99 × 3 and minority 0.99 × 2, 0.11 × 3.", "The electrons with a U may settle in several states, and this is the lowest that a search found in this cell."]}, "run_times": {"relaxation_and_ground_state": ["r²SCAN+U single point, 17 runs: from 4 s (2 atoms, 9×9×9 k-mesh, light settings) to 18 s (8 atoms, 256 k-points, spin-polarised, light settings) on 4 vCPUs (AMD EPYC), summing to 2.4 min.", "r²SCAN+U search for the lowest filling of the orbitals, 2 runs (spin-polarised, light settings): 4 s (2 atoms, 5×5×5 k-mesh) and 4 s (8 atoms, 32 k-points) on 4 vCPUs (AMD EPYC).", "r²SCAN+U relaxation, 4 runs (spin-polarised): from 8 s (2 atoms, 9×9×9 k-mesh, 5 steps) to 13 s (8 atoms, 5×5×5 k-mesh, 6 steps) on 4 vCPUs (AMD EPYC), summing to 43 s.", "r²SCAN+U single point with band energies, 3 runs (8 atoms, 432 k-points, spin-polarised): from 13 s (bands at 14 k-points) to 19 s (bands at 71 k-points) on 4 vCPUs (AMD EPYC), summing to 45 s.", "Together these used 16 vCPU-minutes."]}}